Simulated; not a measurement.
{"formula": "Bi17W3O33", "space_group": "P1", "property": "band gap", "method": {"name": "HSE06, without phonons or spin–orbit coupling", "program": "dft", "known_error": "In our one test on a magnet of a 4d or 5d metal HSE06's gap was about 2 eV wider than the measured one, and in 44 magnetic insulators of 3d metals it missed by 0.7 eV on average."}, "notes": ["Those differ slightly, which adds to the error of any difference between the runs, and can by itself fail a check.", "The least direct gap is taken within one spin.", "Spin–orbit coupling, which is left out, may narrow or close this gap.", "In our tests on 266 insulators with bismuth, it took 0.45 eV off the gap in the median, and up to 1.7.", "HSE06's band edges were sought on its k-mesh, at points where the ground state's bands lie at or near their edges, and where its own levels pointed to a narrower gap. So a place that symmetry doesn't fix is usually taken from those bands, and is only rough.", "An atomic sphere holds only a third to three quarters of a 4d or 5d ion's spin.", "Coordinates of k are in the reciprocal axes of the conventional cell.", "The remaining notes are on the crystal's structure and ground state.", "The gap in r²SCAN+U may be too narrow, but a U on Mo or W can also open a gap in a crystal that is really a metal.", "The magnetic orders were compared without spin–orbit coupling, which is strong on W, and can change which is lowest.", "r²SCAN+U can choose the wrong magnetic order, or give one to a crystal that really has none.", "A U can give moments to a compound with one d electron that really has none, as it does the metal SrVO₃, and VO₂, whose ions really pair."], "caution": "Some of these results are doubtful; see the notes after them.", "values": {"band_gap_eV": 1.25, "gap_type": "indirect", "valence_top_at": "zone-boundary point k = (0, 0.5, −0.5)", "conduction_bottom_at": "Γ", "least_direct_gap_eV": 1.28, "least_direct_gap_at": "near k = (0.17, 0.08, −0.25)", "band_gap_with_spin_orbit_eV": null, "sizes_of_the_largest_moments_within_atomic_spheres_μB": {"W": 0.33}}, "structure": {"cell": {"a": 10.25, "b": 10.488, "c": 10.28, "alpha": 108.45, "beta": 101.93, "gamma": 116.67}, "sites": [["Bi", "1a", 0, 0, 0], ["Bi", "1a", 0.0059, 0.3335, 0.9227], ["Bi", "1a", 0.0441, 0.7053, 0.8195], ["Bi", "1a", 0.1975, 0.3825, 0.6352], ["Bi", "1a", 0.2424, 0.7529, 0.5219], ["Bi", "1a", 0.312, 0.1063, 0.4223], ["Bi", "1a", 0.3277, 0.447, 0.328], ["Bi", "1a", 0.4271, 0.1508, 0.1236], ["Bi", "1a", 0.4942, 0.5274, 0.0449], ["Bi", "1a", 0.5431, 0.8505, 0.9191], ["Bi", "1a", 0.586, 0.1985, 0.8096], ["Bi", "1a", 0.6149, 0.5613, 0.705], ["Bi", "1a", 0.6901, 0.9189, 0.6334], ["Bi", "1a", 0.7297, 0.2649, 0.5251], ["Bi", "1a", 0.7598, 0.5897, 0.4041], ["Bi", "1a", 0.8267, 0.9567, 0.2839], ["Bi", "1a", 0.9022, 0.6382, 0.1134], ["W", "1a", 0.1243, 0.0668, 0.7073], ["W", "1a", 0.4237, 0.818, 0.2377], ["W", "1a", 0.9085, 0.296, 0.2127], ["O", "1a", -0.0429, 0.8524, 0.6022], ["O", "1a", 0.0677, 0.2859, 0.1164], ["O", "1a", 0.0315, 0.5172, 0.3039], ["O", "1a", 0.2378, 0.3052, 0.8091], ["O", "1a", 0.2343, 0.1188, 0.1895], ["O", "1a", 0.205, 0.0809, 0.8945], ["O", "1a", 0.2762, 0.0528, 0.6518], ["O", "1a", 0.3259, 0.8547, 0.3835], ["O", "1a", 0.3147, 0.8466, 0.1041], ["O", "1a", 0.3695, 0.6131, 0.2226], ["O", "1a", 0.3537, 0.3505, 0.5362], ["O", "1a", 0.3326, 0.6118, 0.5219], ["O", "1a", 0.4519, 0.5916, 0.8204], ["O", "1a", 0.5041, 0.9413, 0.7054], ["O", "1a", 0.5126, 0.3971, 0.1967], ["O", "1a", 0.5094, 0.1963, 0.3561], ["O", "1a", 0.5513, 0.2447, 0.6172], ["O", "1a", 0.5574, 0.7906, 0.1154], ["O", "1a", 0.6303, 0.9852, 0.3914], ["O", "1a", 0.6017, 0.6072, 0.5005], ["O", "1a", 0.663, 0.4947, 0.9574], ["O", "1a", 0.6904, 0.8259, 0.7992], ["O", "1a", 0.7321, 0.711, 0.2704], ["O", "1a", 0.7354, 0.2729, 0.2468], ["O", "1a", 0.788, 0.0449, 0.094], ["O", "1a", 0.7666, 0.1956, 0.7259], ["O", "1a", 0.8178, 0.5297, 0.6212], ["O", "1a", 0.8245, 0.2929, 0.0134], ["O", "1a", 1.0502, 1.1084, 0.54], ["O", "1a", 0.9179, 0.8524, 0.1248], ["O", "1a", 0.9476, 0.0887, 0.7885], ["O", "1a", 1.0163, 0.2751, 0.3618], ["O", "1a", 0.9589, 0.5639, 0.9295]], "relaxed_in": "r²SCAN+U (U = 3 eV on W)", "starting_structure": "a calculated one from the Materials Project"}, "ground_state": {"method": "r²SCAN+U", "program": "dft", "energy_above_hull_meV_per_atom": 53, "band_gap_eV": 1.38, "band_gap_with_spin_orbit_eV": 1.14, "magnetic_order": "ferromagnetic", "kind_of_order_is_decided_in_this_method": false}, "notes_on_the_results": {"notes": ["Both edges belong to the majority spin.", "HSE06 can hold up moments and open a false gap in a compound of a 4d or 5d metal that is really a metal, as many ruthenates and molybdates are.", "HSE06 with spin–orbit coupling isn't set up here for magnets. The change that the coupling makes in r²SCAN+U would leave a gap of 1.02 eV, but what it does to this partly filled shell there needn't hold in HSE06.", "The remaining notes are on the crystal's structure and ground state.", "The crystal's relaxation moved far from the starting structure.", "The magnetic order is undecided, since the lowest states are too close to rank with confidence. The spins lie 10.2 Å or more apart and hardly couple, so they would be paramagnetic at all but the lowest temperatures.", "The ground state's band edges weren't searched for again with spin–orbit coupling, so its gap with that may be too wide."]}, "run_times": {"this_property": ["HSE06 single point with band energies (53 atoms, 8 k-points, bands at 5 k-points, spin-polarised): 4.3 min on 32 vCPUs (AMD EPYC).", "PBEsol+U single point, 2 runs (53 atoms, 8 k-points, spin-polarised): 36 s to 2.1 min each on 4 vCPUs.", "PBEsol+U search for the lowest filling of the orbitals (53 atoms, 8 k-points, spin-polarised, light settings): 18 s on one H100 GPU.", "HSE06 single point with band energies (53 atoms, 8 k-points, bands at 5 k-points, spin-polarised): 18 min on 32 vCPUs (Intel Xeon).", "Together these used 12 vCPU-hours and 18 s of an H100."]}}